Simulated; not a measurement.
{"formula": "MgRh4Zn2Si", "space_group": "P4/mmm", "property": "electric field gradients and quadrupole couplings", "method": {"name": "r²SCAN", "program": "dft", "known_error": "In our tests on 74 crystals, 83 quadrupole couplings of various elements lay typically 10% from the measured ones, and within 25% four times in five, though small ones can be far off."}, "notes": ["The gradients are for atoms at rest. Vzz is the tensor's principal value of largest size. A coupling is the size of eQVzz/h, for the isotope's tabulated quadrupole moment Q (Stone, IAEA, INDC(NDS)-0833, 2021). A site's number counts its element's sites in the structure's order."], "caution": "Some of these results are doubtful; see the notes after them.", "structure": {"cell": {"a": 4.199, "c": 6.038}, "sites": [["Mg", "1a", 0, 0, 0], ["Rh", "4i", 0, 0.5, 0.2656], ["Zn", "1b", 0, 0, 0.5], ["Zn", "1c", 0.5, 0.5, 0], ["Si", "1d", 0.5, 0.5, 0.5]], "relaxed_in": "r²SCAN", "starting_structure": "a calculated one from the Open Quantum Materials Database"}, "values": {"sites": {"Mg": {"Vzz_1e21_V_per_m2": -0.07, "asymmetry": 0.0, "isotope": "25Mg", "quadrupole_coupling_size_MHz": 0.339, "highest_NQR_line_MHz": 0.102}, "Rh": {"Vzz_1e21_V_per_m2": -2.09, "asymmetry": 0.59}, "Zn1": {"Vzz_1e21_V_per_m2": -2.25, "asymmetry": 0.0, "Vzz_axis": "along c", "isotope": "67Zn", "quadrupole_coupling_size_MHz": 6.64, "highest_NQR_line_MHz": 1.99}, "Zn2": {"Vzz_1e21_V_per_m2": 2.54, "asymmetry": 0.0, "Vzz_axis": "along c", "isotope": "67Zn", "quadrupole_coupling_size_MHz": 7.5, "highest_NQR_line_MHz": 2.25}, "Si": {"Vzz_1e21_V_per_m2": 0.23, "asymmetry": 0.0}}}, "ground_state": {"method": "r²SCAN", "program": "dft", "energy_above_hull_meV_per_atom": 6, "magnetic_order": "none"}, "notes_on_the_results": {"notes": ["At Mg, Rh and Si, a coarser mesh of k-points may change the gradient by up to a quarter, or by 0.04 × 10²¹ V/m² where it is small."]}, "run_times": {"this_property": ["r²SCAN single point with electric field gradients (8 atoms, 3,528 k-points): 13 s on 16 vCPUs (AMD EPYC).", "r²SCAN single point with electric field gradients (8 atoms, 1,694 k-points): 25 s on 4 vCPUs (AMD EPYC).", "Together these used 5.1 vCPU-minutes."]}}